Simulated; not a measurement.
{"series": "Knocking atoms off GaN(0001), with OH on three in four of the top Ga atoms and H₂O on the rest, along the normal", "what_changes": "the kicked atoms", "about": "These values are gathered from the members' own records, and the series may have further members that aren't given here. A pair of members is compared in the methods that have both. The methods disagree on it if two put it in opposite orders, each by more than any stated margin, and it's otherwise too close to tell if one is within that margin. Signs are counted likewise. A percentage is null where the mean size is within the margin. Agreement between methods doesn't show that they're right.", "quantities": [{"quantity": "the least kick that takes it off, in eV", "methods_and_checks": ["Molecular dynamics in r²SCAN in VASP, on few k-points, with each threshold found to within 3%. Where surfaces are compared, each has one site, chosen for its few bonds to the host, and beside a foreign atom if any is. It needn't be the easiest site. A group's atoms all get the same velocity, and the threshold for a recoil of just one of them could be quite different. A sample was searched again in other functionals. Three thresholds in r²SCAN were checked against electron-beam damage. A threshold's largest part is the energy to free an atom, which was checked by 24 elements' cohesive energies, without zero-point or spin–orbit terms. In r²SCAN those are a mean of 0.36 eV (6%) off, and the differences between elements 0.51 eV (25%), of which 94% have the right sign. The three thresholds meet the marks that were set beforehand, and those differences miss theirs, of 20%. Neither check has a surface of this sort, so it's unchecked."], "members": [{"member": "Ga(OH) from atom 84, with 3 bonds to N", "note": "Its own record lists doubts.", "r²SCAN": 10.7}, {"member": "H₂O from atom 112, with 1 bond to Ga", "note": "Its own record lists doubts.", "r²SCAN": 2.49}, {"member": "N from atom 80, with 4 bonds to Ga", "r²SCAN": 11.6}]}, {"quantity": "the frozen removal energy, in eV", "methods_and_checks": ["In VASP, on few k-points. The energy to take the kicked atoms far away with every atom frozen, theirs and the slab's, as single points on the r²SCAN structure. The slab and the free atoms are each neutral, and each the lowest that a few starting spins led to. The other methods start from r²SCAN's electronic states, and only rVV10 has long-range dispersion. Nothing relaxes, so it's more than a desorption energy. It can't be measured."], "members": [{"member": "Ga(OH) from atom 84, with 3 bonds to N", "note": "Its own record lists doubts.", "r²SCAN": 7.24, "r²SCAN+rVV10": 7.64, "PBEsol": 7.24, "RPBE": 5.57, "HSE06": 7.3}, {"member": "H₂O from atom 112, with 1 bond to Ga", "note": "Its own record lists doubts.", "r²SCAN": 2.66, "r²SCAN+rVV10": 2.83, "PBEsol": 2.62, "RPBE": 1.8, "HSE06": 2.5}, {"member": "N from atom 80, with 4 bonds to Ga", "r²SCAN": 8.96, "r²SCAN+rVV10": 9.08, "PBEsol": 9.21, "RPBE": 8.16, "HSE06": 9.08}], "agreement": {"margin": 0.1, "all methods": {"on_each_member's_sign": {"agree": 3, "disagree": 0}, "on_each_pair's_order": {"agree": 3, "disagree": 0}}, "r²SCAN+rVV10 against r²SCAN": {"on_each_member's_sign": {"agree": 3, "disagree": 0}, "on_each_pair's_order": {"agree": 3, "disagree": 0}, "mean_difference": 0.23, "mean_absolute_difference_as_percent_of_the_mean_size": 3.7, "mean_absolute_difference_in_changes_between_members_as_percent_of_their_mean_size": 4.4}, "PBEsol against r²SCAN": {"on_each_member's_sign": {"agree": 3, "disagree": 0}, "on_each_pair's_order": {"agree": 3, "disagree": 0}, "mean_difference": 0.07, "mean_absolute_difference_as_percent_of_the_mean_size": 1.5, "mean_absolute_difference_in_changes_between_members_as_percent_of_their_mean_size": 4.6}, "RPBE against r²SCAN": {"on_each_member's_sign": {"agree": 3, "disagree": 0}, "on_each_pair's_order": {"agree": 3, "disagree": 0}, "mean_difference": -1.11, "mean_absolute_difference_as_percent_of_the_mean_size": 17.7, "mean_absolute_difference_in_changes_between_members_as_percent_of_their_mean_size": 13.8}, "HSE06 against r²SCAN": {"on_each_member's_sign": {"agree": 3, "disagree": 0}, "on_each_pair's_order": {"agree": 3, "disagree": 0}, "mean_difference": 0.00667, "mean_absolute_difference_as_percent_of_the_mean_size": 1.8, "mean_absolute_difference_in_changes_between_members_as_percent_of_their_mean_size": 4.4}}}]}